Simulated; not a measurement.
{"formula": "MnCoNiGe", "space_group": "F-43m", "property": "orbital make-up of the electronic states", "method": {"name": "r²SCAN, with Löwdin's projections of the states", "program": "our DFT code", "known_error": "In our tests on 61 crystals, our DFT code and VASP agreed within 0.05 eV on a centre and 1 point on a share nine times in ten, but another choice of orbitals often changes a share by 10 to 60% of itself, and typically moves a centre by 0.1 eV, or by 0.3 for an early metal's d and 0.7 for a metal's p."}, "notes": ["Our DFT code projects the states on free atoms' orbitals, made orthogonal by Löwdin's method, and our own script averages over energy, so counts and shares are approximate.", "A shell's centre is the mean energy of the middle 80% of its filled states, over all its element's atoms, and its marks are the means around their 10% and 90% points. Its count includes its share of the bonds, so a formally empty shell has one too.", "Energies are from the Fermi level, and states are counted down to −12 eV, or −17 for Ge 4s and Ge 4p. A shell may have gaps between its marks, so its centre is a mean and needn't be a level. Weight in a distant band can pull a mark far out, and the centre too.", "Densities of states are of both spins, and are converged to about 5%, except beside narrow peaks and in dips. Those at the Fermi level are averaged over about 0.1 eV, so beside a steep edge they take in its tail.", "The rest of the states lies in shells that aren't named, such as most elements' outer s, or in no orbital, as between the atoms. Most metals' empty p shells aren't projected on, so their neighbours' counts and shares take in part of that weight.", "The remaining notes are on the crystal's structure and ground state.", "r²SCAN puts the magnetic metals Cr, Fe and Co too low in energy beside many of their compounds, so one that has been made can seem unstable, most of all where that element is among its competing phases.", "r²SCAN can give a metal moments that are too large, or that the real one lacks, and can choose the wrong order."], "caution": "The crystal's structure or ground state is in some doubt; see the notes after the results.", "structure": {"cell": {"a": 5.781}, "sites": [["Mn", "4a", 0, 0, 0], ["Co", "4c", 0.25, 0.25, 0.25], ["Ni", "4d", 0.75, 0.75, 0.75], ["Ge", "4b", 0.5, 0.5, 0.5]], "relaxed_in": "r²SCAN", "starting_structure": "a calculated one from the Alexandria database"}, "values": {"filled_shells": {"Mn 3d": {"electrons_per_atom": 5.7, "centre_eV": -3.1, "lower_mark_eV": -5.2, "upper_mark_eV": -1.5}, "Co 3d": {"electrons_per_atom": 7.9, "centre_eV": -2.76, "lower_mark_eV": -4.9, "upper_mark_eV": -1.5}, "Ni 3d": {"electrons_per_atom": 8.8, "centre_eV": -3.03, "lower_mark_eV": -4.8, "upper_mark_eV": -1.9}, "Ge 4s": {"electrons_per_atom": 1.5, "centre_eV": -10.39, "lower_mark_eV": -11.8, "upper_mark_eV": -4.8}, "Ge 4p": {"electrons_per_atom": 3.4, "centre_eV": -4.96, "lower_mark_eV": -7.2, "upper_mark_eV": -1.6}}, "states_at_the_fermi_level_per_eV_per_atom": 0.25, "mean_states_per_eV_per_atom_in_ranges_from_the_fermi_level": {"−1.5 to 0 eV": 0.37, "−0.3 to 0 eV": 0.18, "0 to 0.3 eV": 0.41, "0 to 1.5 eV": 0.51}, "shares_at_the_fermi_level_percent": {"Ni 3d": 28, "Ge 4p": 21, "Mn 3d": 18, "Co 3d": 15, "Ge 4s": 4, "the rest": 13}, "states_at_the_fermi_level_per_eV_per_atom_of_its_element": {"Mn 3d": 0.18, "Co 3d": 0.15, "Ni 3d": 0.27, "Ge 4s": 0.044, "Ge 4p": 0.21}}, "ground_state": {"method": "r²SCAN", "program": "our DFT code", "energy_above_hull_meV_per_atom": 13, "magnetic_order": "ferromagnetic"}, "notes_on_the_results": {"notes": ["Within 1.5 eV of the Fermi level the density of states, per eV and atom and averaged over about 0.1 eV, is highest (1.44) at the lower end of that range. Within 1.5 eV of the Fermi level it is lowest (0.10) at +1.20 eV.", "The remaining notes are on the crystal's structure and ground state.", "The crystal's relaxation moved far from the starting structure.", "The crystal's relaxation began in space group I-4m2 with 4 atoms in the primitive cell, and ended within 0.03 Å of the higher symmetry of space group F-43m."]}, "run_times": {"this_property": ["Our DFT code, r²SCAN single point with density of states (4 atoms, 11×11×11 k-mesh, 20×20×20 k-mesh for the density of states, spin-polarised): 72 s on 4 vCPUs (Intel Xeon)."]}}